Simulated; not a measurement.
{"formula": "BaPr2ZnS5", "space_group": "I4/mcm", "property": "Raman spectrum", "method": {"name": "harmonic modes at Γ, from force constants, Born charges and Raman tensors by perturbation theory in r²SCAN, with Placzek's formula for a powder's areas at 532 nm and 300 K, off resonance", "program": "Our DFT code, with our own scripts for the modes, their symmetries and their areas", "known_error": "In our tests on 40 insulators, half of 110 measured Raman lines were met within 1.4%, and nine in ten within 7%; the line of largest area was the one that is measured strongest in 8 of 10 crystals (whose spectra we took from memory), and no efficiency was set against a measured one."}, "notes": ["Strongest means of largest area. Widths aren't calculated, and a narrow line may stand taller.", "Only a few kinds of bond are examined in naming a mode's motion, so it may also stretch others.", "Our tests of these vibrations against measurement had no crystal with a partly filled 4f shell in the core.", "The remaining notes are on the crystal's structure and ground state.", "Pr is calculated as trivalent, with its 4f electrons held in the core, so their moment and levels are left out. Its PAW file is pslibrary's, regenerated with an added f projector that was set by agreement with VASP.", "The gap in r²SCAN is typically 20 to 30% too narrow, by our tests."], "caution": "Some of these results are doubtful; see the notes after them.", "structure": {"cell": {"a": 7.947, "c": 13.659}, "sites": [["Ba", "4a", 0, 0, 0.25], ["Pr", "8h", 0.1621, 0.6621, 0], ["Zn", "4b", 0, 0.5, 0.25], ["S", "4c", 0, 0, 0], ["S", "16l", 0.1488, 0.6488, 0.3646]], "relaxed_in": "r²SCAN", "starting_structure": "a measured one from the Crystallography Open Database"}, "values": {"lines_allowed_by_symmetry": 15, "strongest_line_cm-1": 117, "strongest_line_percent_of_area": 24, "strongest_line_efficiency_1e-9_per_cm_per_sr": 160, "total_efficiency_1e-9_per_cm_per_sr": 650, "lines": [{"frequency_cm-1": 66, "symmetry": "Eg", "area_percent_of_strongest": 9, "kinetic_energy_and_motion": "Ba 68%, Pr 30%"}, {"frequency_cm-1": 74, "symmetry": "Eg", "area_percent_of_strongest": 8, "kinetic_energy_and_motion": "Pr 36%, Zn 32%, Ba 25%"}, {"frequency_cm-1": 80, "symmetry": "B1g", "area_percent_of_strongest": 7, "kinetic_energy_and_motion": "Pr 98%"}, {"frequency_cm-1": 117, "symmetry": "Eg", "area_percent_of_strongest": 100, "kinetic_energy_and_motion": "S 60%, Zn 21%; turns ZnS₄ groups"}, {"frequency_cm-1": 127, "symmetry": "B2g", "area_percent_of_strongest": "<1", "kinetic_energy_and_motion": "Zn 43%, Pr 42%, S 15%"}, {"frequency_cm-1": 129, "symmetry": "A1g", "area_percent_of_strongest": 60, "kinetic_energy_and_motion": "Pr 99%"}, {"frequency_cm-1": 151, "symmetry": "Eg", "area_percent_of_strongest": 8, "kinetic_energy_and_motion": "S 64%, Zn 20%"}, {"frequency_cm-1": 151, "symmetry": "B1g", "area_percent_of_strongest": 15, "kinetic_energy_and_motion": "S 98%; bends ZnS₄ groups"}, {"frequency_cm-1": 175, "symmetry": "Eg", "area_percent_of_strongest": 34, "kinetic_energy_and_motion": "S 80%; bends ZnS₄ groups"}, {"frequency_cm-1": 193, "symmetry": "B2g", "area_percent_of_strongest": 8, "kinetic_energy_and_motion": "Pr 55%, Zn 28%, S 17%; stretches Pr–S"}, {"frequency_cm-1": 209, "symmetry": "B2g", "area_percent_of_strongest": "<1", "kinetic_energy_and_motion": "S 83%; bends ZnS₄ groups"}, {"frequency_cm-1": 219, "symmetry": "A1g", "area_percent_of_strongest": 84, "kinetic_energy_and_motion": "S 100%; bends ZnS₄ groups"}, {"frequency_cm-1": 317, "symmetry": "Eg", "area_percent_of_strongest": 72, "kinetic_energy_and_motion": "S 88%; stretches Zn–S antisymmetrically"}, {"frequency_cm-1": 379, "symmetry": "B2g", "area_percent_of_strongest": "<1", "kinetic_energy_and_motion": "S 85%; stretches Zn–S antisymmetrically"}, {"frequency_cm-1": 380, "symmetry": "A1g", "area_percent_of_strongest": 11, "kinetic_energy_and_motion": "S 99%; stretches Zn–S symmetrically"}], "optical_modes_by_where_symmetry_allows_them": {"Raman": "3A1g + 2B1g + 4B2g + 6Eg", "infrared": "5A2u + 8Eu", "neither Raman nor infrared": "2A1u + 3A2g + 3B1u + B2u"}, "mean_electronic_permittivity": 6.4}, "ground_state": {"method": "r²SCAN", "program": "our DFT code", "energy_above_hull_meV_per_atom": 5, "magnetic_order_without_4f_moments": "none"}, "notes_on_the_results": {"notes": ["The line at 219 cm⁻¹ is 84% as strong as the strongest, so a small error could make them change places.", "For the three strongest lines, the sites with at least 15% of the kinetic energy are: S2 (60%) and Zn (21%) in the Eg line at 117 cm⁻¹; S2 (100%) in the A1g line at 219 cm⁻¹; S2 (88%) in the Eg line at 317 cm⁻¹. An element's sites are numbered in the structure's order.", "With a least direct gap of only 1.58 eV in r²SCAN, the Raman strengths are rough, and in our test a gap of 1.2 eV gave ZnO the wrong strongest line. They grow fast as a gap narrows, so any error in the gap shows in them, and a laser of 2.33 eV that is near the real gap, or above it, gives other strengths, by resonance.", "A separate calculation of its harmonic spectrum, by frozen waves, found no imaginary mode at its own wavevectors."]}, "run_times": {"this_property": ["Our DFT code, r²SCAN DFPT Γ-point phonons, permittivity and Born charges with their ground state (18 atoms, 32 k-points, 32-point k-mesh for the field's response in a reduced basis): 2.9 min on 16 vCPUs (AMD EPYC).", "Our DFT code, r²SCAN DFPT Raman tensors and χ⁽²⁾ with their ground state (18 atoms, 3×3×3 k-mesh, 6×6×6 k-mesh for the field's response in a reduced basis): 34 min on 16 vCPUs (Intel Xeon).", "Together these used 9.8 vCPU-hours."]}}